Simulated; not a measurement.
{"formula": "Sr2BiGaO5", "space_group": "Cmc2_1", "property": "band gap under pressure", "method": {"name": "r²SCAN, from cells of slightly less and more volume with the shape and atoms relaxed, at 0 K", "program": "dft", "known_error": "In our tests of r²SCAN on nine mostly stiff crystals without moments, the gap's dE/d ln V was on average 1.0 eV from the measured one and its dE/dP 7 meV per GPa, though a soft crystal's error per GPa can be many times that."}, "notes": ["The slopes leave out spin–orbit coupling, which can change them.", "The remaining notes are on the crystal's structure and ground state.", "With spin–orbit coupling a gap in r²SCAN is usually too narrow, so it needn't be nearer the real one than the gap without."], "caution": "Some of these results are doubtful; see the notes after them.", "structure": {"cell": {"a": 3.373, "b": 16.669, "c": 9.763}, "sites": [["Sr", "4a", 0, 0.0988, 0], ["Sr", "4a", 0, 0.1102, 0.3818], ["Bi", "4a", 0, 0.2252, 0.6716], ["Ga", "4a", 0, 0.4487, 0.2302], ["O", "4a", 0, 0.0391, 0.6419], ["O", "4a", 0, 0.293, 0.0156], ["O", "4a", 0, 0.3473, 0.3149], ["O", "4a", 0, 0.356, 0.6802], ["O", "4a", 0, 0.4957, 0.8923]], "relaxed_in": "r²SCAN", "starting_structure": "a calculated one from the Alexandria database"}, "values": {"gap_slope_with_pressure_meV_per_GPa": 3.1, "gap_slope_with_log_volume_eV": -0.24, "least_direct_gap_slope_with_log_volume_eV": 0.17, "hydrostatic_bulk_modulus_GPa": 76.9}, "ground_state": {"method": "r²SCAN", "program": "dft", "energy_above_hull_meV_per_atom": 105, "band_gap_eV": 2.41, "band_gap_with_spin_orbit_eV": 2.16, "magnetic_order": "none"}, "notes_on_the_results": {"notes": ["With 2% less and more volume (steps of 0.02 in ln V), and the shape and atoms relaxed, the pressure changes by +1.58 and −1.50 GPa, which is a bulk modulus of 76.9 GPa. Each 1% of volume changes a by 0.09%, b by 0.63% and c by 0.28%.", "The r²SCAN gap changes by +3 meV when squeezed and by −7 meV when stretched, so dE/d ln V is −0.24 eV and dE/dP is 3.1 meV per GPa. The two sides differ, so that slope is rough.", "The least direct gap changes by −7 meV when squeezed and by 0 meV when stretched, so its dE/d ln V is 0.17 eV and its dE/dP is −2.2 meV per GPa. The two sides differ, so that slope is rough.", "Its elastic constants didn't settle whether the structure is mechanically stable, and these results are for it with its symmetry kept.", "A slope of under 1 eV in the volume is within the method's error, so even its sign is unsure.", "The remaining notes are on the crystal's structure and ground state.", "Without spin–orbit coupling, a wide gap in r²SCAN of an oxide of Bi is typically within about 10% of the measured edge of absorption."]}, "run_times": {"this_property": ["r²SCAN relaxation in a fixed cell, 8 runs (18 atoms, 160 k-points): from 23 s to 58 s (both of those: 4 steps) on 16 vCPUs, summing to 5.5 min.", "r²SCAN single point with band energies, 3 runs (18 atoms, 40 k-points, bands at 56 k-points): 12 s each on 16 vCPUs (AMD EPYC), summing to 36 s.", "Together these used 98 vCPU-minutes."]}}